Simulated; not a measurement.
{"formula": "SrHgGeSe4", "space_group": "Ama2", "property": "dielectric response", "method": {"name": "r²SCAN perturbation theory for the field, and r²SCAN+rVV10 finite displacements for the vibrations, at 0 K", "program": "dft", "known_error": "In our tests against measurements, in r²SCAN, electronic permittivities of main-group and closed-shell compounds were typically 4% too high (65 crystals), and static ones under 20 were 4% off (85, mostly measured at room temperature)."}, "notes": ["In our tests on crystals that have gaps under 1.5 eV and no Pb or Bi, the electronic permittivity was up to 40% off.", "The indices and the reflectance, at normal incidence, hold well below the gap and above the vibrations, and the polarisability is by Clausius and Mossotti's relation. A single permittivity is a mean over directions, and the single index and the reflectance follow from the mean electronic permittivity. The principal indices are listed lowest first, and the birefringence is their spread.", "Tensors have x along a and y in the plane of a and b, and a Born tensor is that of the atom at its site's listed position, with a row for each direction of the field. An element's sites are numbered in the structure's order.", "The listed frequencies are harmonic, at Γ and transverse, with each degenerate set given once. Stability away from Γ wasn't calculated.", "The static permittivity is for a cell that keeps its shape, so it leaves out any part from a piezoelectric strain.", "The values leave out spin–orbit coupling.", "The remaining notes are on the crystal's structure and ground state.", "The gap in r²SCAN+rVV10 is typically 20 to 30% too narrow, by our tests."], "caution": "Some of these results are doubtful; see the notes after them.", "structure": {"cell": {"a": 10.827, "b": 10.739, "c": 6.687}, "sites": [["Sr", "4a", 0, 0, 0], ["Hg", "4b", 0.25, 0.1675, 0.4406], ["Ge", "4b", 0.25, 0.2821, 0.9834], ["Se", "4b", 0.25, 0.0896, 0.8022], ["Se", "4b", 0.25, 0.4357, 0.7379], ["Se", "8c", 0.0755, 0.2709, 0.1973]], "relaxed_in": "r²SCAN+rVV10", "starting_structure": "a measured one from the Crystallography Open Database"}, "values": {"static_permittivity": 13.7, "electronic_permittivity": 6.77, "ionic_permittivity": 6.94, "refractive_index": 2.6, "principal_refractive_indices": [2.382, 2.551, 2.851], "birefringence": 0.469, "reflectance_below_the_gap": 0.198, "electronic_polarisability_Å3_per_formula_unit": 30.5, "static_permittivity_tensor": [[12.9, 0, 0], [0, 15.2, 0], [0, 0, 13.0]], "electronic_permittivity_tensor": [[5.67, 0, 0], [0, 6.51, 0], [0, 0, 8.13]], "born_charges_e": [{"site": "Sr", "mean": 2.62, "tensor": [[2.94, 0.13, 0], [0.29, 2.7, 0], [0, 0, 2.23]]}, {"site": "Hg", "mean": 2.51, "tensor": [[1.83, 0, 0], [0, 2.58, 0.25], [0, -0.44, 3.11]]}, {"site": "Ge", "mean": 2.71, "tensor": [[1.97, 0, 0], [0, 2.82, -0.95], [0, 0.22, 3.35]]}, {"site": "Se1", "mean": -1.95, "tensor": [[-1.55, 0, 0], [0, -1.84, 0.14], [0, -0.29, -2.47]]}, {"site": "Se2", "mean": -2.02, "tensor": [[-1.44, 0, 0], [0, -2.63, 0.2], [0, 0.3, -1.99]]}, {"site": "Se3", "mean": -1.94, "tensor": [[-1.87, 0.26, -0.26], [0.15, -1.82, 0.04], [0.28, -0.13, -2.12]]}], "infrared_active_frequencies_cm-1": [21, 27, 37, 43, 57, 57, 80, 86, 93, 98, 104, 104, 115, 127, 127, 128, 132, 136, 138, 145, 148, 160, 195, 198, 208, 209, 256, 257, 270, 297, 297], "permittivity_that_each_adds": [1.16, 0.05, 0.99, 0.06, 0.14, 0.09, 0.3, 0.94, 0.27, 0.12, 0.22, 0.04, 0.08, 0.02, 0.21, 0.11, 0.2, 0.15, 0.24, 0.2, 0.04, 0.4, 0.19, 0.06, 0.03, 0.07, 0.12, 0.11, 0.13, 0.13, 0.09], "other_optical_frequencies_cm-1": [26, 51, 73, 104, 115, 124, 134, 279], "highest_polar_longitudinal_frequency_cm-1": 306}, "ground_state": {"method": "r²SCAN+rVV10", "program": "dft", "energy_above_hull_meV_per_atom": 0, "magnetic_order": "none"}, "notes_on_the_results": {"notes": ["The least direct gap is only 1.44 eV in r²SCAN+rVV10, whose gaps are usually too narrow, so the electronic permittivity and the figures that grow with it may be too large. In our tests r²SCAN's ε∞ was 7% above measurement in GaAs, but 29% in Cu₂O, whose band edge has d states.", "Of the 6.94 that the ions add to the mean permittivity, 1.16 comes from the vibration at 21 cm⁻¹ (kinetic energy 63% Hg and 23% Se), 0.99 from that at 37 cm⁻¹ (69% Hg, 17% Se and 11% Sr) and 0.94 from that at 86 cm⁻¹ (45% Sr and 38% Se). The polar vibrations' mean frequency, weighted by what each adds and taken over inverse squares, is 42 cm⁻¹.", "The lowest optical vibration's kinetic energy is 63% Hg and 23% Se, and the highest one's 62% Ge and 38% Se."]}, "run_times": {"this_property": ["r²SCAN+rVV10 finite-difference Γ-point phonons with their ground state (14 atoms, 75 k-points): 5.5 min on 16 vCPUs (Intel Xeon).", "r²SCAN DFPT permittivity and Born charges with their ground state (14 atoms, 75 k-points, further k-points of its own for the field's response): 64 s on 16 vCPUs (AMD EPYC).", "Together these used 1.8 vCPU-hours."]}}